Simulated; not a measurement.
{"formula": "HfZrO4", "space_group": "I4_1/a", "property": "infrared spectrum", "method": {"name": "r²SCAN, from the harmonic vibrations at Γ and the Born charges", "program": "dft", "known_error": "In our tests of r²SCAN on 200 measured infrared and Raman lines of 41 crystals, half of the frequencies were within 1.6% and nine in ten within 7%, soft ones worst, but no intensity was compared with a measurement."}, "notes": ["By symmetry, the optical modes are 3Ag + 5Bg + 5Eg, seen in Raman spectra alone; 4Au + 4Eu, seen in infrared spectra alone; and 3Bu, seen in neither.", "Only a few kinds of bond are examined in naming a mode's motion, so it may also stretch others.", "The lines are at their harmonic, transverse frequencies. Stability away from Γ wasn't calculated. Intensities are areas, averaged over directions and for a mole of the formula as it's written. A relative one has the largest as 100, and is null where symmetry forbids the line. Brackets give the direction of the field that is absorbed. Only the main shares of the kinetic energy are given.", "The values leave out spin–orbit coupling.", "The remaining notes are on the crystal's structure and ground state.", "The gap in r²SCAN is typically 20 to 30% too narrow, by our tests."], "values": {"infrared_active_lines": 8, "strongest_line_cm-1": 452, "its_intensity_km_per_mol": 3366, "total_intensity_km_per_mol": 6931, "highest_polar_longitudinal_frequency_cm-1": 735, "lines": [{"frequency_cm-1": 75, "symmetry": "Bg", "relative_intensity": null, "raman_active": true, "kinetic_energy": "Hf 59%, Zr 23%, O 18%"}, {"frequency_cm-1": 77, "symmetry": "Au (∥ c)", "relative_intensity": 0, "raman_active": false, "kinetic_energy": "Zr 44%, Hf 33%, O 23%"}, {"frequency_cm-1": 81, "symmetry": "Eu (⊥ c)", "relative_intensity": 47, "raman_active": false, "kinetic_energy": "O 89%", "motion": "stretches Hf–O and Zr–O"}, {"frequency_cm-1": 112, "symmetry": "Eg", "relative_intensity": null, "raman_active": true, "kinetic_energy": "Hf 75%, Zr 22%"}, {"frequency_cm-1": 147, "symmetry": "Bu", "relative_intensity": null, "raman_active": false, "kinetic_energy": "O 100%"}, {"frequency_cm-1": 147, "symmetry": "Ag", "relative_intensity": null, "raman_active": true, "kinetic_energy": "O 100%"}, {"frequency_cm-1": 219, "symmetry": "Eu (⊥ c)", "relative_intensity": 1, "raman_active": false, "kinetic_energy": "Zr 59%, Hf 32%"}, {"frequency_cm-1": 224, "symmetry": "Eg", "relative_intensity": null, "raman_active": true, "kinetic_energy": "Zr 71%, Hf 21%"}, {"frequency_cm-1": 261, "symmetry": "Bg", "relative_intensity": null, "raman_active": true, "kinetic_energy": "Hf 38%, Zr 32%, O 29%"}, {"frequency_cm-1": 292, "symmetry": "Au (∥ c)", "relative_intensity": 3, "raman_active": false, "kinetic_energy": "O 77%, Zr 18%"}, {"frequency_cm-1": 303, "symmetry": "Bg", "relative_intensity": null, "raman_active": true, "kinetic_energy": "O 60%, Zr 40%"}, {"frequency_cm-1": 307, "symmetry": "Ag", "relative_intensity": null, "raman_active": true, "kinetic_energy": "O 100%", "motion": "stretches Hf–O and Zr–O"}, {"frequency_cm-1": 328, "symmetry": "Au (∥ c)", "relative_intensity": 50, "raman_active": false, "kinetic_energy": "O 81%", "motion": "stretches Zr–O and Hf–O"}, {"frequency_cm-1": 444, "symmetry": "Eg", "relative_intensity": null, "raman_active": true, "kinetic_energy": "O 99%"}, {"frequency_cm-1": 452, "symmetry": "Eu (⊥ c)", "relative_intensity": 100, "raman_active": false, "kinetic_energy": "O 90%", "motion": "stretches Zr–O and Hf–O"}, {"frequency_cm-1": 476, "symmetry": "Eg", "relative_intensity": null, "raman_active": true, "kinetic_energy": "O 91%"}, {"frequency_cm-1": 477, "symmetry": "Eu (⊥ c)", "relative_intensity": 4, "raman_active": false, "kinetic_energy": "O 92%", "motion": "stretches Hf–O and Zr–O"}, {"frequency_cm-1": 599, "symmetry": "Bg", "relative_intensity": null, "raman_active": true, "kinetic_energy": "O 93%", "motion": "stretches Zr–O and Hf–O"}, {"frequency_cm-1": 614, "symmetry": "Au (∥ c)", "relative_intensity": 0, "raman_active": false, "kinetic_energy": "O 100%", "motion": "stretches Hf–O and Zr–O"}, {"frequency_cm-1": 615, "symmetry": "Bg", "relative_intensity": null, "raman_active": true, "kinetic_energy": "O 99%", "motion": "stretches Hf–O and Zr–O"}, {"frequency_cm-1": 654, "symmetry": "Bu", "relative_intensity": null, "raman_active": false, "kinetic_energy": "O 100%", "motion": "stretches Zr–O and Hf–O"}, {"frequency_cm-1": 660, "symmetry": "Eg", "relative_intensity": null, "raman_active": true, "kinetic_energy": "O 99%", "motion": "stretches Hf–O and Zr–O"}, {"frequency_cm-1": 712, "symmetry": "Ag", "relative_intensity": null, "raman_active": true, "kinetic_energy": "O 100%", "motion": "stretches Hf–O and Zr–O"}, {"frequency_cm-1": 712, "symmetry": "Bu", "relative_intensity": null, "raman_active": false, "kinetic_energy": "O 100%", "motion": "stretches Hf–O and Zr–O"}]}, "structure": {"origin_choice": 2, "cell": {"a": 5.076, "c": 10.43}, "sites": [["Hf", "4a", 0, 0.25, 0.125], ["Zr", "4b", 0, 0.25, 0.625], ["O", "16f", 0.2486, -0.0012, 0.7768]], "relaxed_in": "r²SCAN", "starting_structure": "a calculated one from the Materials Project"}, "ground_state": {"method": "r²SCAN", "program": "dft", "energy_above_hull_meV_per_atom": 38, "magnetic_order": "none"}, "notes_on_the_results": {"notes": ["The Born charges, as means over directions and each element's atoms, are 5.32 for Hf, 5.38 for Zr and −2.68 for O. A line's dipole needn't follow from the mean Born charges, since their principal values run from −3.55 to −2.06 for O."]}, "run_times": {"this_property": ["r²SCAN DFPT Γ-point phonons, permittivity and Born charges with their ground state (12 atoms, 75 k-points, further k-points of its own for the field's response): 21 s on 16 vCPUs (AMD EPYC)."]}}